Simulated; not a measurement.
{"series": "A molecule parts over two of the surface's atoms (the etchant: HCl; the surface: hydroxylated α-Al₂O₃(0001), with 5.1 terminal OH and 5.1 bridging OH per nm²; the atoms to which its halves are drawn: Al and OH)", "what_changes": "the proton's relay", "about": "These values are gathered from the members' own records, and the series may have further members that aren't given here. A pair of members is compared in the methods that have both. The methods disagree on it if two put it in opposite orders, each by more than any stated margin, and it's otherwise too close to tell if one is within that margin. Signs are counted likewise. A percentage is null where the mean size is within the margin. Agreement between methods doesn't show that they're right.", "quantities": [{"quantity": "the reaction energy, in eV", "methods_and_checks": ["Plane-wave PAW DFT on slabs in VASP 6.6.1, with no zero-point terms. A learned potential proposed the structures, r²SCAN+rVV10 converged them, and any other method is a single point on those. This sort of step hasn't been checked against measurements. Where 17 saddles from the same search were set against experiments, mostly for small molecules on silicon and metals, r²SCAN+rVV10's energy from the gas was off by 0.38 eV on average (70% of their mean size), and too low in 16. These checks, and any counts of repeated searches, are from calculations in our DFT code, another code. The quickest 26 of 28 steps that were searched afresh in both codes had the same sort of outcome, though in one a search found only a part of the path. Their r²SCAN+rVV10 barriers and other energies differed by a mean 0.018 eV (under 2%), and by at most 0.05 eV but for two reaction energies (0.13 and 0.28 eV), whose searches probably found different products. The other 2 weren't compared. RPBE has no dispersion term, so can put a state that dispersion binds, as it does a large adsorbed molecule, far too high. The methods' agreement is therefore also counted without it. A relay comes back unchanged, so it can't change this energy. Any differences here only show which forms of the surface and the product each case's search found."], "members": [{"member": "H₂O", "note": "Its own record lists a doubt. It's to the lowest product found. The path's own is -0.23 eV in r²SCAN+rVV10.", "r²SCAN+rVV10": -0.33, "HSE06-D3(BJ)": -0.42, "rev-vdW-DF2": -0.31, "RPBE": -0.28}, {"member": "none", "note": "Its own record lists a doubt.", "r²SCAN+rVV10": -0.33, "HSE06-D3(BJ)": -0.42, "rev-vdW-DF2": -0.31, "RPBE": -0.28}], "agreement": {"margin": 0.03, "all methods but RPBE": {"on_each_member's_sign": {"agree": 2, "disagree": 0}, "on_each_pair's_order": {"agree": 0, "disagree": 0, "too_close_to_tell": 1}}, "all methods": {"on_each_member's_sign": {"agree": 2, "disagree": 0}, "on_each_pair's_order": {"agree": 0, "disagree": 0, "too_close_to_tell": 1}}, "HSE06-D3(BJ) against r²SCAN+rVV10": {"on_each_member's_sign": {"agree": 2, "disagree": 0}, "on_each_pair's_order": {"agree": 0, "disagree": 0, "too_close_to_tell": 1}, "mean_difference": -0.09, "mean_absolute_difference_as_percent_of_the_mean_size": 27.3, "mean_absolute_difference_in_changes_between_members_as_percent_of_their_mean_size": null}, "rev-vdW-DF2 against r²SCAN+rVV10": {"on_each_member's_sign": {"agree": 2, "disagree": 0}, "on_each_pair's_order": {"agree": 0, "disagree": 0, "too_close_to_tell": 1}, "mean_difference": 0.02, "mean_absolute_difference_as_percent_of_the_mean_size": 6.1, "mean_absolute_difference_in_changes_between_members_as_percent_of_their_mean_size": null}, "RPBE against r²SCAN+rVV10": {"on_each_member's_sign": {"agree": 2, "disagree": 0}, "on_each_pair's_order": {"agree": 0, "disagree": 0, "too_close_to_tell": 1}, "mean_difference": 0.05, "mean_absolute_difference_as_percent_of_the_mean_size": 15.2, "mean_absolute_difference_in_changes_between_members_as_percent_of_their_mean_size": null}}}]}